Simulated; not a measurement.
{"formula": "La2CuPdO6", "space_group": "P2_1/c", "property": "orbital make-up of the electronic states", "method": {"name": "r²SCAN+U (U = 3 eV on Cu), with Löwdin's projections of the states", "program": "our DFT code", "known_error": "In our tests on eleven compounds of Cr to Ni, VASP's U, which acts on other orbitals than our DFT code's, gave the d states 1 to 9 points more of the valence edge, in one made the lowest empty state another band's, and moved the d states' centre up by up to 0.4 eV and the anion's p down by up to 0.6 in the five where those were compared, while another choice of orbitals often changes a share by 10 to 60% of itself."}, "notes": ["Our DFT code projects the states on free atoms' orbitals, made orthogonal by Löwdin's method, and our own script averages over energy, so counts and shares are approximate.", "A shell's centre is the mean energy of the middle 80% of its filled states, over all its element's atoms, and its marks are the means around their 10% and 90% points. Its count includes its share of the bonds, so a formally empty shell has one too.", "What a shell has below the lowest energy that is counted, as in the 2s bands of N, O and F, is left out, so its count can be short.", "Energies are from the valence-band top, and states are counted down to −12 eV. A shell may have gaps between its marks, so its centre is a mean and needn't be a level. Weight in a distant band can pull a mark far out, and the centre too.", "The U lowers the filled states of the shell that it acts on and raises the empty ones, so these figures depend on its size.", "The shares of the highest filled and the lowest empty state are means over any states that are degenerate with them. Those within 0.3 eV can differ, since a flatter band nearby can outweigh that state.", "The rest of the states lies in shells that aren't named, such as most elements' outer s, or in no orbital, as between the atoms. Most metals' empty p shells aren't projected on, so their neighbours' counts and shares take in part of that weight.", "The d shell of La is wide enough to take in part of the neighbours' states, so its weight in the filled states can be too high.", "The f shell of La is empty in the free atom, so its count is mixed in from other states, and its weight in the filled states depends much on the projection.", "The remaining notes are on the crystal's structure and ground state.", "In our tests on ten oxides and oxychlorides of divalent Cu, the gap in r²SCAN with a U missed measured ones by 0.4 eV on average, and was from 1.0 too narrow to 0.4 too wide.", "r²SCAN+U can choose the wrong magnetic order, or give one to a crystal that really has none.", "Where Cu is beyond divalent, the gap and the moments can be false: r²SCAN with a U gave both to LaCuO₃, whose films are paramagnetic metals (Wang et al., arXiv:2504.07369, 2025)."], "caution": "The crystal's structure or ground state is in some doubt; see the notes after the results.", "structure": {"cell": {"a": 5.462, "b": 5.496, "c": 9.961, "beta": 123.91}, "sites": [["La", "4e", 0.2603, 0.0416, 0.7485], ["Cu", "2a", 0, 0, 0], ["Pd", "2d", 0.5, 0, 0.5], ["O", "4e", 0.1834, 0.0103, 0.2623], ["O", "4e", 0.2536, 0.7106, 0.0466], ["O", "4e", 0.3365, 0.2076, 0.0473]], "relaxed_in": "r²SCAN+U (U = 3 eV on Cu)", "starting_structure": "a calculated one from the Alexandria database"}, "values": {"filled_shells": {"La 5d": {"electrons_per_atom": 1.1, "centre_eV": -2.82, "lower_mark_eV": -5.1, "upper_mark_eV": -0.8}, "La 4f": {"electrons_per_atom": 0.2, "centre_eV": -1.92, "lower_mark_eV": -4.4, "upper_mark_eV": -0.5}, "Cu 3d": {"electrons_per_atom": 9.1, "centre_eV": -3.59, "lower_mark_eV": -5.4, "upper_mark_eV": -1.2}, "Pd 4d": {"electrons_per_atom": 7.9, "centre_eV": -3.55, "lower_mark_eV": -5.7, "upper_mark_eV": -0.4}, "O 2p": {"electrons_per_atom": 4.9, "centre_eV": -2.44, "lower_mark_eV": -5.2, "upper_mark_eV": -0.5}}, "shares_within_0.3_eV_of_the_valence_band_top_percent": {"O 2p": 61, "Pd 4d": 21, "Cu 3d": 11, "La 5d": 3, "La 4f": 1, "the rest": 4}, "shares_within_0.3_eV_of_the_conduction_band_bottom_percent": {"Cu 3d": 41, "O 2p": 31, "Pd 4d": 18, "La 5d": 2, "the rest": 7}, "shares_of_the_highest_filled_state_percent": {"O 2p": 62, "Pd 4d": 21, "Cu 3d": 10, "La 5d": 2, "La 4f": 1, "the rest": 3}, "shares_of_the_lowest_empty_state_percent": {"Cu 3d": 39, "O 2p": 29, "Pd 4d": 22, "La 5d": 2, "the rest": 8}}, "ground_state": {"method": "r²SCAN+U", "program": "our DFT code", "energy_above_hull_meV_per_atom": 0, "magnetic_order": "antiferromagnetic"}, "notes_on_the_results": {"notes": ["The remaining notes are on the crystal's structure and ground state.", "The electrons with a U may settle in several states, and this is the lowest that a search found in this cell."]}, "run_times": {"this_property": ["Our DFT code, r²SCAN+U single point with density of states (40 atoms, 45 k-points, 360-point k-mesh for the density of states, spin-polarised): 5.3 min on 16 vCPUs (AMD EPYC)."]}}